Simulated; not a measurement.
{"formula": "V5As3", "space_group": "Pnma", "property": "orbital make-up of the electronic states", "method": {"name": "r²SCAN, with Löwdin's projections of the states", "program": "our DFT code", "known_error": "In our tests on 61 crystals, our DFT code and VASP agreed within 0.05 eV on a centre and 1 point on a share nine times in ten, but another choice of orbitals often changes a share by 10 to 60% of itself, and typically moves a centre by 0.1 eV, or by 0.3 for an early metal's d and 0.7 for a metal's p."}, "notes": ["Our DFT code projects the states on free atoms' orbitals, made orthogonal by Löwdin's method, and our own script averages over energy, so counts and shares are approximate.", "A shell's centre is the mean energy of the middle 80% of its filled states, over all its element's atoms, and its marks are the means around their 10% and 90% points. Its count includes its share of the bonds, so a formally empty shell has one too.", "Energies are from the Fermi level, and states are counted down to −17 eV. A shell may have gaps between its marks, so its centre is a mean and needn't be a level. Weight in a distant band can pull a mark far out, and the centre too.", "Densities of states are of both spins, and are converged to about 5%, except beside narrow peaks and in dips. Those at the Fermi level are averaged over about 0.1 eV, so beside a steep edge they take in its tail.", "The rest of the states lies in shells that aren't named, such as most elements' outer s, or in no orbital, as between the atoms. Most metals' empty p shells aren't projected on, so their neighbours' counts and shares take in part of that weight.", "The remaining notes are on the crystal's structure and ground state.", "r²SCAN can give a metal moments that are too large, or that the real one lacks, and can choose the wrong order.", "r²SCAN's large moments on V made several metals' volumes over 5% too large in our tests."], "caution": "The crystal's structure or ground state is in some doubt; see the notes after the results.", "values": {"filled_shells": {"V 3d": {"electrons_per_atom": 4.0, "centre_eV": -2.0, "lower_mark_eV": -4.9, "upper_mark_eV": -0.6}, "As 4s": {"electrons_per_atom": 1.6, "centre_eV": -12.27, "lower_mark_eV": -13.1, "upper_mark_eV": -10.1}, "As 4p": {"electrons_per_atom": 3.9, "centre_eV": -4.45, "lower_mark_eV": -6.3, "upper_mark_eV": -2.3}}, "states_at_the_fermi_level_per_eV_per_atom": 0.35, "mean_states_per_eV_per_atom_in_ranges_from_the_fermi_level": {"−1.5 to 0 eV": 0.78, "−0.3 to 0 eV": 0.29, "0 to 0.3 eV": 0.42, "0 to 1.5 eV": 0.94}, "shares_at_the_fermi_level_percent": {"V 3d": 88, "As 4p": 6, "As 4s": 1, "the rest": 5}, "states_at_the_fermi_level_per_eV_per_atom_of_its_element": {"V 3d": 0.5, "As 4s": 0.005, "As 4p": 0.061}}, "structure": {"cell": {"a": 9.552, "b": 7.669, "c": 6.559}, "sites": [["V", "4c", 0.0118, 0.25, 0.0358], ["V", "4c", 0.2497, 0.25, 0.2935], ["V", "4c", 0.2834, 0.25, 0.8487], ["V", "8d", 0.0723, 0.054, 0.7085], ["As", "4c", 0.4933, 0.25, 0.0776], ["As", "8d", 0.1712, 0.5171, 0.0726]], "relaxed_in": "r²SCAN", "starting_structure": "a calculated one from the Materials Project"}, "ground_state": {"method": "r²SCAN", "program": "our DFT code", "energy_above_hull_meV_per_atom": 25, "magnetic_order": "antiferromagnetic"}, "notes_on_the_results": {"notes": ["Within 1.5 eV of the Fermi level the density of states, per eV and atom and averaged over about 0.1 eV, is highest (1.37) at +1.15 eV. Within 1.5 eV of the Fermi level it is lowest (0.26) at −0.20 eV.", "The remaining notes are on the crystal's structure and ground state.", "Learned potentials relaxed some other structures of this formula and put them higher, and DFT didn't calculate them, so one may still be lower.", "A non-collinear magnetic order, of which none was calculated, is likely to be lower.", "In its magnetic order, a distortion shifts atoms by up to 0.07 Å, which is averaged out in the structure that is given."]}, "run_times": {"this_property": ["Our DFT code, r²SCAN single point with density of states (64 atoms, 60 k-points, 315-point k-mesh for the density of states, spin-polarised): 38 min on 16 vCPUs (AMD EPYC)."]}}